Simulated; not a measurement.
{"property": "adsorption energy", "adsorbate": "CF4", "adsorbate_name": "carbon tetrafluoride", "adsorbate_formula": "CF4", "surface": "bare C54-TiSi₂(001)", "series": ["Adsorption of the fluoromethanes on bare C54-TiSi₂(001), changing the number of F", "Adsorption of the fluorocarbons on bare C54-TiSi₂(001), changing the carbon frame", "Adsorption of CFx on bare C54-TiSi₂(001), changing the number of F", "Adsorption of compounds of C on bare C54-TiSi₂(001), changing the ligands", "Adsorption of the compounds MF4 on bare C54-TiSi₂(001), changing the central atom M", "Adsorption of CF4 on bare silicides and aluminides, changing the compound"], "definition": "The energy of the slab with one adsorbate, less those of the relaxed clean slab and the free adsorbate, so that a negative one means binding. It has no zero-point, thermal or spin–orbit term.", "method": "Plane-wave PAW DFT, with a dipole correction and Gaussian smearing of 0.2 eV, extrapolated to none. r²SCAN+rVV10 relaxed the slabs at a cutoff of 570 eV with a shifted 2×2 mesh, and their energies are single points with a Γ-centred 3×3 mesh. rev-vdW-DF2, vdW-DF2 and optB88-vdW each relaxed the lowest structure and its references again, with no search of its own (so a looser form may be lower in it) and with the slab scaled to its own lattice, at 510 eV (570 for vdW-DF2 and optB88-vdW). The free adsorbate is in a box, at Γ with 0.01 eV of smearing. The DFT code's cutoffs are the middle of a smooth edge, and its single points have its search for lower electronic states. The slab's runs have no spin.", "slab": "The slab was cut from the bulk crystal, with 4 atomic layers. The lowest 2 are held at the bulk's places. Its cell has 32 Ti and 64 Si, and one adsorbate on one side, which is 0.64 per nm².", "search": "The learned potential PET-MAD with D3 and another learned potential proposed poses from 208 starts and 48 further moves. DFT took a few steps in 10 trials, and went on to relax 4. The search was for the whole molecule, and didn't look for its reactions, whose products may lie much lower. Starts were put in contact, so a barrier may lie between the gas and a structure here.", "known_errors": "This sort of face wasn't checked against measurements. On others r²SCAN+rVV10 mostly bound small adsorbates too strongly, with mean errors of 23% for atoms, radicals and CO on bare metals, 31% for other molecules there and 41% on bare conducting compounds. Against the RPA on its own structures, on Cu, Ru, Mo and TiN, r²SCAN+rVV10 bound molecules more strongly by 0.42 eV on average (44%, in 38 cases), and atoms and radicals by 0.45 eV (12%, in 17). rev-vdW-DF2 did so by 21% and 13%. In 70 random cases, two searches that were at least as thorough as this one differed by over 0.05 eV in five (by up to 1.2 eV, or about 50%), and in a sixth only one of them found a minimum with the molecule whole. So a lower structure is missed in a few per cent or more. In 25 cases, 1.3 to 2 times the area moved the energy by 0.02 eV on average (1%), and 0.19 at most. On ten metallic faces two more held layers moved CO's and O's energies by 0.06 eV on average (2%), and by 0.13 at most.", "notes": ["This four-layer slab takes a slight (2×1) distortion, which is calculated and not a measured one.", "The energies here count from a higher, metastable form."], "adsorption_energy_eV": {"r²SCAN+rVV10": -0.31, "rev-vdW-DF2": -0.23, "vdW-DF2": null, "optB88-vdW": -0.3}, "why_null": {"vdW-DF2": "The slab doesn't keep its form in that functional, where atoms of the clean one moved by up to 1.1 Å."}, "agreement": "The 3 functionals agree on the sign. They span 0.08 eV, or 26% of r²SCAN+rVV10's value.", "in_r²SCAN+rVV10": {"geometry": {"about": "A bond here is a distance within 0.4 Å of the sum of two covalent radii, or 0.3 Å with H.", "binding": "1 of its F is bonded to 1 Ti of the surface.", "bonds_to_the_surface": {"adsorbate F (which had bonds to 1 C) to surface Ti": {"ang": [2.42], "bond_index_ICOBI": [0.1]}}, "height_of_its_lowest_F_over_the_outermost_Si_and_Ti_ang": 2.43, "its_most_changed_bonds_free_and_adsorbed_ang": {"C–F": [[1.324, 1.359], [1.324, 1.312], [1.324, 1.313], [1.324, 1.316]]}, "largest_move_in_the_slab_but_for_H_ang": {"Ti": 0.05}, "shortest_distance_to_its_periodic_images_ang": 10.47}, "parts_of_the_energy_eV": {"straining_the_slab": 0.01, "straining_the_adsorbate": 0.03, "joining_the_two_in_those_shapes": -0.35}, "rVV10's_term_within_the_whole_eV": -0.17, "bader_charges_e": {"net_on_the_adsorbate's_atoms": -0.05, "at_its_closest_bonds_before_and_after": {"adsorbate F (which had bonds to 1 C)": [-0.66, -0.7], "surface Ti": [1.23, 1.27]}}, "dipole_of_the_free_adsorbate_debye": 0.0, "work_function_clean_and_covered_eV": [3.84, 3.61], "d_band_centre_of_the_clean_site_from_the_fermi_level_eV": {"Ti": 0.96}, "vibrations": {"about": "Harmonic and unscaled. The slab is fixed but for atoms bonded to the adsorbate (unless 6.5 or more times as heavy as their partner), so some modes are partly the slab's. The zero-point change is with all of it fixed. The adsorbed list has only modes with over 12% of their kinetic energy on the adsorbate. Modes against the surface are rough, and those under 100 cm⁻¹ aren't listed.", "free_per_cm": [1242, 1238, 1238, 901, 623, 623, 623, 429, 429], "adsorbed_per_cm": [1271, 1264, 1127, 889, 624, 615, 614, 432, 424], "change_of_zero_point_energy_on_adsorption_eV": 0.01}, "structure": {"about": "In Å, from the slab's nearest atom, with z along the outward normal.", "cell_ang": [[12.547, 0.0, 0.0], [-1.763, 12.492, 0.0], [0.0, 0.0, 23.0]], "adsorbate": ["C 0.54 0.15 3.51", "F -0.21 -0.08 4.57", "F 1.53 -0.70 3.45", "F -0.25 -0.02 2.41", "F 0.98 1.38 3.52"], "nearest_atoms_of_the_slab": ["Ti 0.00 0.00 0.00", "Si -2.71 0.70 -0.05", "Si 0.87 -2.45 -0.05", "Si -0.85 2.68 0.04", "Si 2.76 -0.45 0.02", "Si 1.91 1.92 0.02", "Si -1.66 -2.37 -0.05", "Ti 3.56 -3.13 -0.04", "Si -0.42 1.30 -2.13", "Ti 1.06 4.59 -0.04"]}}, "as_the_other_functionals_relaxed_it": {"rev-vdW-DF2": {"lattice_longer_by_percent": 0.6, "bond_from_its_F_to_Ti_ang": 2.52}, "optB88-vdW": {"lattice_longer_by_percent": 1.0, "bond_from_its_F_to_Ti_ang": 2.51}}, "orbital_levels_from_the_vacuum_eV": {"about": "An empty level within 1.2 eV of the vacuum is left out.", "r²SCAN+rVV10": {"free_adsorbate": {"highest_filled": -10.92}}}, "runs_below": "They are those on the slab with its adsorbate, and any that ran out of memory. The references' had like inputs, and are left out with their warnings. The first steps were stopped after six on purpose, which the DFT code can call a failure.", "run_times": ["relaxations with a learned potential, and not DFT (101 atoms): 27 s on one shared H100.", "search for poses with the learned potential PET-MAD-S 1.6.0 and D3 (101 atoms): 1,269 s on 16 vCPUs (AMD EPYC).", "r²SCAN+rVV10 first steps from several poses in the DFT code, 3 runs (101 atoms): 552 to 944 s each on 8 vCPUs (AMD EPYC, Intel Xeon).", "r²SCAN+rVV10 relaxation, 4 runs (101 atoms): 65 to 1,227 s each on 8 vCPUs (AMD EPYC, Intel Xeon).", "r²SCAN+rVV10 forces at displaced structures, for vibrations, in the DFT code (101 atoms): 2,084 s on 8 vCPUs (AMD EPYC).", "run in the DFT code that needed more memory, 2 runs: 440 to 457 s each on 8 vCPUs (AMD EPYC).", "r²SCAN+rVV10 single point (101 atoms): 552 s on 16 vCPUs (Intel Xeon).", "r²SCAN+rVV10 single point, 2 runs (101 atoms): 315 to 330 s each on 8 vCPUs (AMD EPYC).", "rev-vdW-DF2 relaxation (101 atoms): 169 s on 8 vCPUs (AMD EPYC).", "rev-vdW-DF2 single point (101 atoms): 82 s on 8 vCPUs (AMD EPYC).", "vdW-DF2 relaxation (101 atoms): 710 s on 8 vCPUs (AMD EPYC).", "vdW-DF2 single point (101 atoms): 122 s on 8 vCPUs (AMD EPYC).", "optB88-vdW relaxation (101 atoms): 261 s on 8 vCPUs (AMD EPYC).", "optB88-vdW single point (101 atoms): 268 s on 8 vCPUs (Intel Xeon)."]}